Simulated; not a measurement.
{"formula": "Cu2ZnSiSe2S2", "space_group": "C2", "property": "Seebeck coefficient against doping and temperature", "of": {"carriers": "holes"}, "method": {"name": "Boltzmann equation at a constant relaxation time, on r²SCAN's bands with spin–orbit coupling", "program": "The DFT code and BoltzTraP2 26.3.1", "known_error": "In our only tests with gaps over 1 eV in r²SCAN, on three oxides and TiCoSb, whose gaps reach 2.2 eV, it fell short of all 14 measured coefficients, typically by a third."}, "notes": ["BoltzTraP2 interpolated the bands from 361 k-points that symmetry leaves distinct, and misses further points near the edges by about 2 meV.", "Each mass is that of one parabolic band with as many holes and the same conductivity or Seebeck coefficient.", "The values without an axis are for grains of all orientations side by side. In so low a symmetry the axes are the conductivity's principal ones, which are found anew at each doping and temperature.", "While one sign of carrier conducts, the coefficient depends on how the relaxation time changes with energy, and not on its length. The second set of values has scattering in proportion to the density of states, which in doped crystals missed measurements by more, nearly always falling short, and sometimes had the wrong sign.", "Doping only moves the Fermi level in the static crystal's bands, which is crude at 10²¹ per cm³. Phonon drag and polarons are left out, and whether the crystal can be so doped or so heated isn't calculated.", "The remaining notes are on the crystal's structure and ground state.", "r²SCAN puts Cu's and Ag's filled d levels too high, so such a compound's gap is typically 0.6 to 1.1 eV too narrow, and can close."], "caution": "Some of these results are doubtful; see the notes after them.", "structure": {"cell": {"a": 12.006, "b": 5.363, "c": 5.373, "beta": 116.04}, "sites": [["Cu", "4c", 0.2502, 0, 0.2811], ["Zn", "2a", 0, 0.4911, 0], ["Si", "2b", 0, 0.0148, 0.5], ["Se", "4c", 0.1277, 0.7682, 0.8631], ["S", "4c", 0.1204, 0.2381, 0.3859]], "relaxed_in": "r²SCAN", "starting_structure": "a calculated one from the Open Quantum Materials Database"}, "values": {"net_doping_per_cm3": [1e+18, 1e+19, 1e+20, 1e+21], "seebeck_coefficient_microvolt_per_K": {"300 K": [566, 370, 188, 91], "600 K": [698, 500, 309, 154], "900 K": [760, 571, 376, 195]}, "seebeck_coefficient_with_scattering_by_density_of_states_microvolt_per_K": {"300 K": [474, 282, 117, 8], "600 K": [591, 394, 204, 57], "900 K": [407, 464, 272, 105]}, "seebeck_coefficient_by_axis_microvolt_per_K": {"best conducting": {"300 K": [553, 357, 176, 99], "600 K": [710, 512, 320, 161], "900 K": [768, 579, 383, 200]}, "second": {"300 K": [573, 377, 194, 97], "600 K": [707, 510, 318, 162], "900 K": [770, 581, 385, 203]}, "third": {"300 K": [573, 377, 197, 73], "600 K": [674, 477, 285, 133], "900 K": [738, 549, 354, 178]}}, "conductivity_over_relaxation_time_1e18_per_ohm_m_s": {"300 K": [0.029, 0.28, 2.8, 22], "600 K": [0.024, 0.24, 2.3, 20], "900 K": [0.02, 0.19, 1.9, 17]}, "conductivity_over_relaxation_time_by_axis_1e18_per_ohm_m_s": {"best conducting": {"300 K": [0.032, 0.31, 2.9, 24], "600 K": [0.024, 0.24, 2.4, 22], "900 K": [0.021, 0.21, 2.1, 19]}, "second": {"300 K": [0.027, 0.27, 2.7, 23], "600 K": [0.024, 0.24, 2.4, 21], "900 K": [0.021, 0.21, 2.1, 19]}, "third": {"300 K": [0.027, 0.27, 2.6, 19], "600 K": [0.023, 0.23, 2.2, 16], "900 K": [0.017, 0.17, 1.6, 14]}}, "undoped_seebeck_coefficient_microvolt_per_K": {"900 K": -484}, "undoped_seebeck_coefficient_with_scattering_by_density_of_states_microvolt_per_K": {"900 K": -664}, "undoped_seebeck_coefficient_by_axis_microvolt_per_K": {"best conducting": {"900 K": -485}, "second": {"900 K": -482}, "third": {"900 K": -485}}, "undoped_conductivity_over_relaxation_time_1e18_per_ohm_m_s": {"900 K": 0.0039}, "undoped_conductivity_over_relaxation_time_by_axis_1e18_per_ohm_m_s": {"best conducting": {"900 K": 0.0042}, "second": {"900 K": 0.0041}, "third": {"900 K": 0.0033}}, "undoped_carriers_of_each_sign_per_cm3": {"900 K": 3e+16}, "fermi_level_below_the_valence_band_top_eV": {"300 K": [-0.09, -0.03, 0.04, 0.17], "600 K": [-0.27, -0.15, -0.02, 0.13], "900 K": [-0.48, -0.3, -0.12, 0.09]}, "conductivity_mass_in_electron_masses": {"300 K": [0.99, 0.99, 1.0, 1.3], "600 K": [1.2, 1.2, 1.2, 1.4], "900 K": [1.4, 1.5, 1.5, 1.6]}, "seebeck_mass_in_electron_masses": {"300 K": [1.8, 1.8, 1.9, 3.2], "600 K": [2.4, 2.4, 2.5, 3.2], "900 K": [2.8, 2.8, 2.9, 3.1]}, "highest_power_factor_over_relaxation_time_1e10_W_per_m_K2_s": {"300 K": 18, "600 K": 47, "900 K": 66}, "doping_at_that_power_factor_per_cm3": {"300 K": 1e+21, "600 K": 1e+21, "900 K": 1e+21}, "seebeck_coefficient_at_that_power_factor_microvolt_per_K": {"300 K": 91, "600 K": 154, "900 K": 195}, "with_a_coefficient_of_at_least_100_microvolt_per_K": {"highest_power_factor_over_relaxation_time_1e10_W_per_m_K2_s": {"300 K": 15}, "doping_at_that_power_factor_per_cm3": {"300 K": 6e+20}, "seebeck_coefficient_at_that_power_factor_microvolt_per_K": {"300 K": 100}}, "gap_of_these_bands_eV": 1.23}, "ground_state": {"method": "r²SCAN", "program": "dft", "energy_above_hull_meV_per_atom": 10, "magnetic_order": "none"}, "notes_on_the_results": {"notes": ["The bands have a gap of 1.23 eV, against a gap of 1.24 eV without spin–orbit coupling.", "Within 0.3 eV of their top, the valence bands have maxima at Γ (one valley), at Γ (one valley, 0.03 eV lower) and at the zone-boundary point k = (0.5, 0.5, −0.5) (one valley, 0.17 eV lower). Here k is in the reciprocal axes of the conventional cell. Valleys with a barrier of under 15 meV between them count as one.", "At 900 K and light doping, the undoped crystal's own electrons and holes shrink the second set's values, which then hang on the gap.", "The undoped values hang on the gap, and the coefficient above all on the assumption that electrons and holes have the same relaxation time. At 900 K they hold only for a perfect crystal, since a real one's defects can outnumber so few carriers. At 300 and 600 K the gap is too wide for the sums to give them.", "The highest power factor is sought among the dopings of 10¹⁷ to 10²¹ per cm³ that give the coefficient the carriers' own sign, and leave the Fermi level within 0.5 eV of the gap. At 300, 600 and 900 K it is still rising at one of those limits. At 300 K its coefficient is under 100 μV/K in size, so the carriers' own conduction of heat would leave a poor thermoelectric."]}, "run_times": {"this_property": ["r²SCAN+SOC single point with band energies, 3 runs (8 atoms, 60 k-points): from 42 s (bands at 5 k-points) to 2.5 min (bands at 223 k-points) on 4 vCPUs (Intel Xeon), summing to 4.5 min.", "r²SCAN+SOC single point with band energies (8 atoms, 60 k-points, bands at 89 k-points): 26 s on 16 vCPUs (AMD EPYC).", "BoltzTraP2, band interpolation and Boltzmann transport (8 atoms, 14 bands, 361 irreducible k-points): 45 s on 4 vCPUs (AMD EPYC).", "BoltzTraP2, band interpolation and search for valleys (8 atoms, 14 bands, 361 irreducible k-points): 23 s on 4 vCPUs (Intel Xeon).", "Together these used 30 vCPU-minutes."]}}